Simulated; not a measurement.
{"formula": "ScHf5P6", "space_group": "C2/m", "property": "orbital make-up of the electronic states", "method": {"name": "r²SCAN, with Löwdin's projections of the states", "program": "our DFT code", "known_error": "In our tests on 61 crystals, our DFT code and VASP agreed within 0.05 eV on a centre and 1 point on a share nine times in ten, but another choice of orbitals often changes a share by 10 to 60% of itself, and typically moves a centre by 0.1 eV, or by 0.3 for an early metal's d and 0.7 for a metal's p."}, "notes": ["Our DFT code projects the states on free atoms' orbitals, made orthogonal by Löwdin's method, and our own script averages over energy, so counts and shares are approximate.", "A shell's centre is the mean energy of the middle 80% of its filled states, over all its element's atoms, and its marks are the means around their 10% and 90% points. Its count includes its share of the bonds, so a formally empty shell has one too.", "Energies are from the Fermi level, and states are counted down to −17 eV. A shell may have gaps between its marks, so its centre is a mean and needn't be a level. Weight in a distant band can pull a mark far out, and the centre too.", "Densities of states are of both spins, and are converged to about 5%, except beside narrow peaks and in dips. Those at the Fermi level are averaged over about 0.1 eV, so beside a steep edge they take in its tail.", "The rest of the states lies in shells that aren't named, such as most elements' outer s, or in no orbital, as between the atoms. Most metals' empty p shells aren't projected on, so their neighbours' counts and shares take in part of that weight.", "The d shell of Sc is wide enough to take in part of the neighbours' states, so its weight in the filled states and at the Fermi level can be too high.", "These states are calculated without spin–orbit coupling, which would split Hf 5d."], "values": {"filled_shells": {"Sc 3d": {"electrons_per_atom": 1.9, "centre_eV": -3.51, "lower_mark_eV": null, "upper_mark_eV": -0.6}, "Hf 5d": {"electrons_per_atom": 3.1, "centre_eV": null, "lower_mark_eV": null, "upper_mark_eV": -0.6}, "P 3p": {"electrons_per_atom": 3.9, "centre_eV": -4.38, "lower_mark_eV": -6.2, "upper_mark_eV": -2.5}}, "states_at_the_fermi_level_per_eV_per_atom": 0.37, "mean_states_per_eV_per_atom_in_ranges_from_the_fermi_level": {"−1.5 to 0 eV": 0.25, "−0.3 to 0 eV": 0.34, "0 to 0.3 eV": 0.39, "0 to 1.5 eV": 0.56}, "shares_at_the_fermi_level_percent": {"Hf 5d": 67, "P 3p": 14, "Sc 3d": 11, "the rest": 8}, "states_at_the_fermi_level_per_eV_per_atom_of_its_element": {"Sc 3d": 0.48, "Hf 5d": 0.6, "P 3p": 0.11}}, "structure": {"cell": {"a": 6.408, "b": 11.101, "c": 6.418, "beta": 109.46}, "sites": [["Sc", "2a", 0, 0, 0], ["Hf", "2d", 0, 0.5, 0.5], ["Hf", "4g", 0, 0.3336, 0], ["Hf", "4h", 0, 0.1645, 0.5], ["P", "4i", 0.2511, 0, 0.7513], ["P", "8j", 0.2491, 0.3328, 0.7486]], "relaxed_in": "r²SCAN", "starting_structure": "a calculated one from the Alexandria database"}, "ground_state": {"method": "r²SCAN", "program": "our DFT code", "energy_above_hull_meV_per_atom": 47, "magnetic_order": "none"}, "notes_on_the_results": {"notes": ["Part of Hf 5d lies far down, among the s bands, which pull its lower mark down to −9.8 eV, and can pull its centre too, which comes out at −4.13 eV, so neither is given as a value.", "Part of Sc 3d lies far down, among the s bands, which pull its lower mark down to −8.7 eV, so that isn't given as a value.", "Within 1.5 eV of the Fermi level the density of states, per eV and atom and averaged over about 0.1 eV, is highest (0.77) at the upper end of that range. Within 1.5 eV of the Fermi level it is lowest (0.13) at the lower end of that range."]}, "run_times": {"this_property": ["Our DFT code, r²SCAN single point with density of states (12 atoms, 294 k-points, 1,859-point k-mesh for the density of states): 64 s on 16 vCPUs (AMD EPYC)."]}}